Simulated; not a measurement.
{"formula": "Ti3Pd3Au2", "space_group": "P4/mmm", "property": "Bader charges", "method": {"name": "r²SCAN, with Bader's analysis of the density", "program": "our DFT code", "known_error": "In our tests on over 100 crystals, our DFT code's and VASP's mean charges of an element differed by 0.01 e in the median, and by about 0.3 e at most, in perchlorates, where our DFT code's match a calculation with all the electrons."}, "notes": ["Sites are numbered by element in the order of the structure's list, and are given only where an element's atoms differ by 0.05 e or more.", "A Bader charge is not an oxidation state: in a salt it's usually smaller, and in an alloy it also counts how the atoms share the space.", "Our own script averages the atoms' charges, and gives any maximum of the density on a bond between two like atoms of a non-metal or metalloid to those atoms.", "Electrons between the atoms, as in an electride, count as an atom's unless the density has a maximum there.", "The values leave out spin–orbit coupling.", "The remaining notes are on the crystal's structure and ground state.", "r²SCAN can give a metal moments that are too large, or that the real one lacks, and can choose the wrong order."], "caution": "The crystal's structure or ground state is in some doubt; see the notes after the results.", "values": {"mean_charges_e": {"Ti": 1.54, "Pd": -0.93, "Au": -0.91}, "charges_of_unlike_sites_e": {"Pd1": -1.26, "Pd2": -0.77}, "mean_basin_volumes_Å3": {"Ti": 9.9, "Pd": 19.1, "Au": 20.4}}, "structure": {"cell": {"a": 3.326, "c": 11.543}, "sites": [["Ti", "1a", 0, 0, 0], ["Ti", "2h", 0.5, 0.5, 0.3674], ["Pd", "1b", 0, 0, 0.5], ["Pd", "2g", 0, 0, 0.2605], ["Au", "2h", 0.5, 0.5, 0.1248]], "relaxed_in": "r²SCAN", "starting_structure": "a calculated one, made by putting other elements into a structure from the Materials Project or the Crystallography Open Database and relaxing it with the learned potential PET-OMat"}, "ground_state": {"method": "r²SCAN", "program": "our DFT code", "energy_above_hull_meV_per_atom": 40, "magnetic_order": "antiferromagnetic", "kind_of_order_is_decided_in_this_method": false}, "notes_on_the_results": {"notes": ["The remaining notes are on the crystal's structure and ground state.", "The magnetic order is undecided, since the lowest states are too close to rank with confidence."]}, "run_times": {"this_property": ["Our DFT code, r²SCAN single point with Bader charges (16 atoms, 484 k-points, spin-polarised): 44 s on 16 vCPUs (AMD EPYC)."]}}